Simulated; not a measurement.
{"material": "amorphous CaMgSi₂O₆", "defect": "Cu in place of Mg", "method": "These results are calculated by density functional theory, in the hybrid HSE06 unless a key names another functional. The film is modelled by 6 periodic cells, with no surface, which were chosen from 8 for a low energy, a wide gap and few dangling bonds. First the learned potential PET-MAD-S 1.6 quenched them from the melt at about 70 K/ps, with springs to keep hot anions from pairing. r²SCAN then aged each by keeping whichever of over 100 local disturbances lowered it, and r²SCAN+rVV10 relaxed it to zero stress. Plain r²SCAN then relaxed its atoms once more. Each site is a random Mg atom of a cell. The film only relaxes about the defect, and isn't melted or annealed with it, so an impurity that was there during growth may be bonded otherwise. Our plane-wave PAW DFT code relaxed each charge at fixed volume and spin, first in r²SCAN (500 eV) from distorted starts and from the neighbouring charges' structures, and then in HSE06 (450 eV) from the best of those, at the k-point (¼, ¼, ¼), with Γ too for the band edges. Spin–orbit coupling and zero-point motion are left out. Charged cells have Kumagai and Oba's correction, and vertical levels that of Gake et al., both in our own code, with the film's dielectric constants from perturbation theory in r²SCAN, at Γ in one to three of its cells.", "known_error": "In our tests, mostly on vacancies, H and main-group guests in oxides and nitrides, a site's thermodynamic level in HSE06 moved by 0.05 eV in VASP at the same structures (root mean square), by 0.2 in a cell four times as large, and by 0.2 with 60% more starts, which moved a mean of six sites by 0.1. Most hardly moved, and a few by 1 eV or more. Those starts moved HSE06's vertical levels by 0.4 eV, and formation energies in both HSE06 and r²SCAN by 0.2, apart from two sites in Si₃N₄. Where we compared them, HSE06's gaps of such cells lay from about 1.5 eV under measured ones (SiO₂ and AlN) to about 1 over (Nb₂O₅), so whether a level near an edge is in a real film's gap isn't settled.", "check_against_measurements": "In HSE06, eleven vertical levels in amorphous oxides were 0.9 eV from measured absorption, photoemission and detrapping energies (root mean square), which misses our bar of 0.6, though an absorption also has the attraction that these leave out. The error in a change was 1.2 eV, against 2.1 for predicting none. HSE06's thermodynamic levels in two silicate glasses failed against redox potentials in melts: under 80% of pairs were in order, and changes were worse than predicting none. A melt compensates each charge and these cells don't, and the errors follow the defect's charge, by about 1 eV for each unit.", "warnings": ["Some of these results are doubtful; see the notes after them."], "definitions": "A level is the Fermi level at which two relaxed charges are equal in energy, whatever barrier lies between them. A vertical level keeps the atoms of its first charge, and has no attraction between electron and hole. Each method's edges are its own highest filled and lowest empty levels of the same cell with nothing added. They can be tail states, and they and the film's own traps can lie on the miscoordinated atoms that a fast quench leaves. U is the level at which a charge gains an electron less that at which it loses one. It is given only at sites where every carrier is on or beside the defect, and the spin on the Cu changes in both steps with no bond between anions made or broken, so its mean needn't be the difference of the mean levels. A carrier counts as spread if under about half of it lies in a sphere of 15 atoms' volume. So small a cell can't hold a shallow, hydrogen-like state. A state with no unpaired electron is spin-restricted. Each method has its own state of each charge, which is the lowest that it found, except that one with a spread carrier has to be 0.7 eV lower to count, and one with a carrier trapped elsewhere 0.5 eV. Charges that weren't tried can be lower, as the film itself can trap further carriers. A bond is any contact within 0.45 Å of the covalent radii's sum that no third atom bridges at over 80°. Formation energies have the Fermi level at the method's own valence edge, and exchange atoms with fcc Cu and hcp Mg. They leave out what the glass itself gained, where undoing the defect shows a gain. If the Cu held all the change, its formal valence would be the charge plus 2.", "charges_tried": ["+1", "0", "−1"], "sites": 6, "levels": [{"charges": "+1/0", "above_valence_edge_in_hse06_ev": {"mean": 0.21, "standard_deviation": 0.24, "sites": 6}, "below_conduction_edge_in_hse06_ev": {"mean": 5.52, "standard_deviation": 0.22, "sites": 6}, "above_valence_edge_by_site_in_hse06_ev": [0.3, 0.55, -0.07, -0.06, 0.37, 0.18], "above_valence_edge_where_all_carriers_are_on_or_beside_the_defect_in_hse06_ev": {"mean": 0.14, "standard_deviation": 0.2, "sites": 5}, "above_valence_edge_in_r2scan_ev": {"mean": -0.14, "standard_deviation": 0.26, "sites": 6}, "notes_on_hse06": ["At 2 of the 6 sites it lies below the valence edge, so charge +1 is at best metastable.", "At 1 of the 6 sites a carrier lies mainly on the film's atoms beyond the defect's first neighbours at charge +1, in a trap that the film has anyway or that the defect made."]}, {"charges": "0/−1", "above_valence_edge_in_hse06_ev": {"mean": 3.1, "standard_deviation": 0.69, "sites": 6}, "below_conduction_edge_in_hse06_ev": {"mean": 2.64, "standard_deviation": 0.75, "sites": 6}, "above_valence_edge_by_site_in_hse06_ev": [3.25, 2.95, 3.09, 1.85, 3.8, 3.65], "above_valence_edge_in_r2scan_ev": {"mean": 2.21, "standard_deviation": 0.7, "sites": 6}}], "vertical_levels": [{"from_charge": "+1", "to_charge": "0", "above_valence_edge_in_hse06_ev": {"mean": 1.45, "standard_deviation": 0.22, "sites": 5}, "below_conduction_edge_in_hse06_ev": {"mean": 4.25, "standard_deviation": 0.26, "sites": 5}, "above_valence_edge_by_site_in_hse06_ev": [1.46, null, 1.11, 1.43, 1.72, 1.53], "notes_on_hse06": ["At 1 of the 6 sites there is no value, as a carrier lay away from the defect, the orbital nearest the gap wasn't the defect's, the changed state wasn't found on it, or a calculation failed. The mean leaves such sites out."]}, {"from_charge": "0", "to_charge": "+1", "above_valence_edge_in_hse06_ev": {"mean": -0.83, "sites": 1}, "below_conduction_edge_in_hse06_ev": {"mean": 6.49, "sites": 1}, "above_valence_edge_by_site_in_hse06_ev": [null, null, null, null, -0.83, null], "notes_on_hse06": ["At 5 of the 6 sites there is no value, as a carrier lay away from the defect, the orbital nearest the gap wasn't the defect's, the changed state wasn't found on it, or a calculation failed. The mean leaves such sites out.", "At 1 of the 6 sites it lies within the valence band."]}, {"from_charge": "0", "to_charge": "−1", "above_valence_edge_in_hse06_ev": {"mean": 4.73, "standard_deviation": 0.43, "sites": 6}, "below_conduction_edge_in_hse06_ev": {"mean": 1.0, "standard_deviation": 0.5, "sites": 6}, "above_valence_edge_by_site_in_hse06_ev": [4.74, 4.52, 4.46, 4.23, 5.4, 5.04]}, {"from_charge": "−1", "to_charge": "0", "above_valence_edge_in_hse06_ev": {"mean": 1.45, "standard_deviation": 0.66, "sites": 6}, "below_conduction_edge_in_hse06_ev": {"mean": 4.28, "standard_deviation": 0.73, "sites": 6}, "above_valence_edge_by_site_in_hse06_ev": [1.63, 1.26, 1.4, 0.29, 2.04, 2.11]}], "u_by_charge_in_hse06_ev": {"0": {"mean": 2.98, "standard_deviation": 0.64, "sites": 5}}, "states_in_hse06": [{"charge": "+1", "sites_by_where_its_carriers_lie": {"on or beside the defect": 5, "some trapped elsewhere in the film": 1}, "sites_where_it_is_the_lowest_of_the_charges_tried_somewhere_in_the_gap": 4, "sites_by_unpaired_electrons": {"2": 3, "0": 3}, "sites_by_element_with_most_spin": {"Cu": 2, "O": 1}, "the_guests_spin_and_bonds_are_of": "the 5 of these sites with no carrier elsewhere", "spin_on_the_added_Cu_where_the_state_has_unpaired_electrons": {"mean": 0.99, "standard_deviation": 0.08, "sites": 2}, "bonds_of_the_added_Cu": {"O": {"mean_number": 4.0, "mean_length_angstrom": 1.87}}, "formation_energy_in_r2scan_ev": {"mean": 4.86, "standard_deviation": 0.52, "sites": 6}}, {"charge": "0", "sites_by_where_its_carriers_lie": {"on or beside the defect": 6}, "sites_where_it_is_the_lowest_of_the_charges_tried_somewhere_in_the_gap": 6, "sites_by_unpaired_electrons": {"1": 6}, "sites_by_element_with_most_spin": {"Cu": 6}, "spin_on_the_added_Cu_where_the_state_has_unpaired_electrons": {"mean": 0.76, "standard_deviation": 0.04, "sites": 6}, "bonds_of_the_added_Cu": {"O": {"mean_number": 3.8, "mean_length_angstrom": 1.94}}, "formation_energy_in_r2scan_ev": {"mean": 4.73, "standard_deviation": 0.36, "sites": 6}}, {"charge": "−1", "sites_by_where_its_carriers_lie": {"on or beside the defect": 6}, "sites_where_it_is_the_lowest_of_the_charges_tried_somewhere_in_the_gap": 6, "sites_by_unpaired_electrons": {"0": 6}, "bonds_of_the_added_Cu": {"O": {"mean_number": 2.8, "mean_length_angstrom": 2.0}, "Ca": {"mean_number": 0.2, "mean_length_angstrom": 3.38}}, "formation_energy_in_r2scan_ev": {"mean": 6.94, "standard_deviation": 0.68, "sites": 6}}], "film": {"cells": 6, "atoms_in_a_cell": {"Ca": 11, "Mg": 11, "O": 66, "Si": 22}, "atoms_of_all_its_cells_by_number_of_bonds_in_r2scan": {"Ca": {"4": 2, "5": 20, "6": 30, "7": 14}, "Mg": {"4": 31, "5": 33, "6": 2}, "O": {"2": 66, "3": 236, "4": 94}, "Si": {"4": 131, "5": 1}}, "density_in_r2scan_rvv10_g_per_cm3": 2.77, "static_dielectric_constant_in_r2scan": 7.65, "electronic_dielectric_constant_in_r2scan": 2.61, "gap_in_hse06_ev": 5.73, "gap_in_r2scan_ev": 4.63}, "notes_on_the_results": {"warnings": ["HSE06 often shares a hole between two O in silica, as at five of our six sites of Al there, where spin resonance finds it on one."]}, "run_times": ["a batch of r²SCAN relaxations in our DFT code, 102 runs (110 atoms): 14 to 694 s each on 16 vCPUs (AMD EPYC, Intel Xeon).", "a batch of r²SCAN single points in our DFT code, 6 runs (110 atoms): 9 to 22 s each on 16 vCPUs (AMD EPYC).", "a batch of HSE06 relaxations in our DFT code, 31 runs (110 atoms): 58 to 1,159 s each on 16 vCPUs (AMD EPYC).", "a batch of HSE06 single points in our DFT code, 12 runs (110 atoms): 25 to 870 s each on 16 vCPUs (AMD EPYC, Intel Xeon)."]}